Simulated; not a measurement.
{"material": "amorphous Ho₀.₇Si₀.₃O₁.₆₅ on 4H-SiC", "family": "amorphous insulators on GaN and silicon carbide", "design": {"channel": "4H-SiC", "host": "Ho", "guest": "Si", "share": 0.3, "nitrogen": 0}, "what": "band alignment of amorphous Ho₀.₇Si₀.₃O₁.₆₅ on 4H-SiC(0001)", "method": "The line-up is the mean of 10 stacks in r²SCAN, and the insulator's edges are the median of 6 vibrating cells in dielectric-dependent PBE0. All were quenched with the learned potential PET-MAD. The channel's edges are HSE06's, with spin–orbit coupling. The code is our DFT code, but for the channel's lattice and spin–orbit shift and the permittivity, which are VASP's. The interfaces are abrupt, with no interlayer. A stack has a gap if r²SCAN gives it over 0.3 eV at its one k-point. The others are averaged in, and the barriers are unsound if they are the majority. The optical permittivity is from r²SCAN in VASP.", "check_against_measurements": {"summary": "Barriers for holes were compared with 18 photoemission values from three groups, mostly of simple oxides on GaN. A change of insulator within one group's values was 0.63 eV off, against 1.03 eV for predicting no change, but among the metal oxides alone it was hardly better than predicting no change. Barriers for electrons failed the same check (1.6 eV off, no better than no change), and oxynitrides, the interface's own dipole and the other properties are unchecked.", "properties": {"barrier for holes": {"bar": "missed, with an error in a change of 0.63 eV, where 0.5 was allowed and predicting no change gives 1.03", "least_change_taken_as_resolved": "0.65 eV"}}, "failed": {"barrier for electrons": "an error in a change of 1.63 eV, against a bar of 0.50 and 1.60 for predicting no change"}}, "known_limit": "Against 12 measured cases on GaN and SiC, ten of this method's conduction edges were within about 0.8 eV, as often high as low. MgO's was about 3 eV too low, and that of an oxide of Al and Ti 1.5 eV too high. So a change in the barrier for electrons between insulators was no better than predicting none. Where our DFT code holds a lanthanide's 4f shell in the core, it uses pslibrary's PAW files with an added f projector. That projector was set by agreement with VASP, so a repeat in VASP isn't wholly independent.", "caveats": ["The learned potential treated Ho as Y. DFT has Ho with its 4f shell in the core, so the edges leave out any 4f levels.", "By our own rule, a cell is partly crystallised if its cations' strongest Bragg peak is over half a perfect crystal's. Glassy ones have 0.15 to 0.4 of it, and some lie between.", "The hybrid's gaps of these glasses can miss those of real films by about 2 eV either way. Silica's is 9.9 eV against a measured 8.9 (Afanas'ev and Stesmans, 2000), and MgO's barriers on GaN are 2.3 eV for holes and 0.1 for electrons, against a measured 1.2 and 2.8 (Supardan and colleagues, 2019)."], "percent_of_stacks_with_a_gap": 100.0, "channel_gap_ev": 3.137, "values": {"electron_barrier_ev": 1.039, "hole_barrier_ev": 2.19, "insulator_gap_ev": 6.366, "density_g_cm3": 6.822, "optical_permittivity": 3.325}, "standard_errors_of_sampling": {"electron_barrier_ev": 0.191, "hole_barrier_ev": 0.177, "insulator_gap_ev": 0.085, "density_g_cm3": 0.036, "optical_permittivity": 0.009}, "partly_crystallised_but_counted_with_the_rest": {"stacks": "0 of 10", "cells_of_the_glass": "0 of 6"}, "definitions": "The barrier for holes is the channel's valence edge less the insulator's, and that for electrons is the insulator's conduction edge less the channel's. By our own rule, the glass's valence edge passes over one filled level for every 20 anions, which in oxides usually puts it 0.2 to 0.7 eV under the highest, and with nitrogen can put it further. Its conduction edge passes over up to as many empty levels that are spread over fewer than ten atoms.", "run_times": ["r²SCAN and HSE06 on the channel's crystal in our DFT code (8 atoms): 8 s on 16 vCPUs (Intel Xeon).", "melt, quench and vibrations of the glass with PET-MAD, 6 runs (106 atoms): 1,112 to 1,254 s each on 4 vCPUs (Intel Xeon).", "r²SCAN relaxation of the glass in our DFT code, 6 runs (106 atoms): 149 to 570 s each on 16 vCPUs (Intel Xeon).", "levels of the glass in our DFT code, once with HSE06 and twice with dielectric-dependent PBE0, 6 runs (106 atoms): 219 to 555 s each on 16 vCPUs (AMD EPYC, Intel Xeon).", "melt and quench of the insulator on the channel with PET-MAD, 10 runs (278 atoms): 592 to 1,473 s each on 16 vCPUs (AMD EPYC, Intel Xeon).", "r²SCAN relaxation of the stack in our DFT code, 10 runs (374 atoms): 213 to 825 s each on 16 vCPUs (AMD EPYC, Intel Xeon)."]}